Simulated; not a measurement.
{"formula": "TiNiZn2", "space_group": "F-43m", "property": "relaxed structure and formation energy", "method": {"name": "r²SCAN", "program": "dft", "known_error": "On alloys and other crystals with few anions or none in our tests, it missed measured formation enthalpies by 0.05 eV per atom and volumes by 1.5% on average. Its competing phases and elements may have used one too. Put on one zero, their energies agreed within 0.13 meV per atom in nine of ten, but about one magnetic run in fifty ended in another state."}, "notes": ["A learned potential took the relaxation's first steps, and DFT finished it. No distortion of lower symmetry was looked for, except any that an order of spins or orbitals brings, so the crystal may be unstable against one.", "The hull is built from a list of measured and predicted phases of these elements, in the same method. Most of those were relaxed by a learned potential and then loosely by DFT, which in a few left the potential's cell as it was.", "In our tests the cohesive energies of 22 transition metals missed by 0.4 eV per atom on average, and a compound carries its elements' errors in proportion.", "The states at the Fermi level are averaged over about 0.1 eV.", "A label such as Zn1 counts that element's sites, in the structure's order.", "The formation energy is relative to ω-Ti (lower in r²SCAN than its usual form), ferromagnetic fcc Ni and hcp Zn.", "Our list of phases has no other structure of this formula, so none was compared."], "structure": {"cell": {"a": 5.944}, "sites": [["Ti", "4a", 0, 0, 0], ["Ni", "4c", 0.25, 0.25, 0.25], ["Zn", "4b", 0.5, 0.5, 0.5], ["Zn", "4d", 0.75, 0.75, 0.75]], "relaxed_in": "r²SCAN", "before_relaxation": {"source": "a calculated one from the Open Quantum Materials Database", "space_group": "F-43m", "cell": {"a": 5.986}, "sites": [["Ti", "4a", 0, 0, 0], ["Ni", "4c", 0.25, 0.25, 0.25], ["Zn", "4b", 0.5, 0.5, 0.5], ["Zn", "4d", 0.75, 0.75, 0.75]]}}, "values": {"formation_energy_eV_per_atom": -0.308, "energy_above_hull_meV_per_atom": 22, "cohesive_energy_eV_per_atom": 3.38, "band_gap_eV": 0.0, "states_at_fermi_level_per_eV_per_atom": 0.42, "unenhanced_sommerfeld_coefficient_mJ_per_K2_per_mol_of_atoms": 0.99, "density_g_per_cm3": 7.51, "volume_Å3_per_atom": 13.13, "magnetic_order": "none", "dimensions_of_bonding": 3, "is_polar": false, "nearest_neighbours_Å": {"Ni–Zn": 2.57, "Ti–Ni": 2.57, "Ti–Zn": 2.57}, "neighbours": {"Ti": "4 Ni at 2.57 Å and 10 Zn (4 at 2.57 and 6 at 2.97 Å)", "Ni": "4 Ti at 2.57 Å and 10 Zn (4 at 2.57 and 6 at 2.97 Å)", "Zn1": "4 Ni at 2.57 Å, 4 Zn at 2.57 Å and 6 Ti at 2.97 Å", "Zn2": "4 Ti at 2.57 Å, 4 Zn at 2.57 Å and 6 Ni at 2.97 Å"}, "lowest_mixture_of_other_formulas": [{"formula": "TiNi2Zn", "space_group": "Fm-3m", "share_of_atoms": 0.434, "formation_energy_eV_per_atom": -0.41, "structure_is_from": "the Materials Project"}, {"formula": "TiZn2", "space_group": "P6_3/mmc", "share_of_atoms": 0.424, "formation_energy_eV_per_atom": -0.29, "structure_is_from": "the Materials Project"}, {"formula": "Ni16Zn53", "space_group": "Cmce", "share_of_atoms": 0.141, "formation_energy_eV_per_atom": -0.201, "structure_is_from": "the Materials Project"}], "energy_above_that_mixture_meV_per_atom": 22}, "notes_on_the_results": {"notes": ["The relaxed crystal is itself among the listed phases, one from OQMD.", "No lower state came from starting with parallel or opposed spins."]}, "run_times": {"relaxation_and_ground_state": ["The learned potential PET-OMat, first guess at the structure, which DFT may not use (4 atoms): 9 s on 4 vCPUs (Intel Xeon).", "r²SCAN single point, 8 runs: from 3 s (4 atoms, 9×9×9 k-mesh, spin-polarised, light settings) to 19 s (8 atoms, 432 k-points, spin-polarised, light settings) on 4 vCPUs (AMD EPYC), summing to 70 s.", "r²SCAN relaxation, 2 runs (4 atoms): 7 s (9×9×9 k-mesh, 5 steps) and 18 s (16×16×16 k-mesh, 4 steps) on 4 vCPUs (AMD EPYC).", "r²SCAN single point with band energies (4 atoms, 1,024 k-points, bands at 145 k-points): 10 s on 4 vCPUs (AMD EPYC).", "Together these used 7.6 vCPU-minutes."]}}